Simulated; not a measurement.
{"material": "amorphous Ge₂₆Te₇₄", "family": "selector and phase-change alloys", "design": {"base": "Te", "second": "Ge", "second_percent": 26, "third": null, "third_percent": 0, "fourth": null, "fourth_percent": 0}, "nominal_atomic_percent": {"Ge": 26.0, "Te": 74.0}, "method": "One cell of this glass, which learned potentials quenched from the melt and DFT then relaxed. One cell's values scatter about the glass's. The melts were cooled under a load, which was chosen to bring six trial glasses near their measured densities. So fast a quench leaves more disorder than a real glass has, and the composition may really crystallise or unmix. VASP then calculated the cells in r²SCAN+rVV10 at one k-point, without spin. A cell counts as relaxed if no force is over 0.15 eV/Å. A learned potential proposes how the ions follow a strain or a field, and directions in which it slides are pinned. That can leave one cell's modulus a fifth too high. The moduli are Voigt's averages, an upper bound. Neighbours are counted within 0.4 Å of the sum of their covalent radii but not across four-membered rings, and their means are over the atoms. The mean bond length averages each kind of bond's median. The formation energy is from the elements' crystals and molecules, whose runs had their own cutoff and k-meshes, with no correction. The electrons' responses are plain r²SCAN's. The spectrum is of independent electrons on a finer mesh, with the empty bands raised by HSE06's shift. Tauc's line is fitted where α is 100,000 to 400,000 per cm. The index is at 1550 nm, from that spectrum alone. The index leaves out the defects' absorption, below the Tauc gap or under 0.25 eV in r²SCAN. A nearly gapless cell's index can be a fifth from the others'.", "check_against_measurements": {"summary": "Against measurements on chalcogenide films and glasses, this method's mean error, and its root-mean-square error in a change, were: density 3% low and 4% (32 cases, and 1 with no value); Young's modulus 14% low and 20% (32 cases); index 7% high and 11% (18 cases); dielectric constant κ 4% high and 24% (8 cases, and 2 with no value); Tauc gap 22% low and 29% (27 cases). Over amorphous materials of all sorts, they were 1% high and 2% for 50 bond lengths, and 1% high and 13% for 53 coordination numbers. Between like materials the Tauc gap did no better than predicting no change. There were too few cases to judge dielectric constant κ. No formation energy or thermal conductivity was compared.", "properties": {"density": {"bar": "met", "least_change_taken_as_resolved": "10%"}, "Young's modulus": {"bar": "missed, with an error in a change of 20%, against a bar of 13% and 44% for predicting no change", "least_change_taken_as_resolved": "22%"}, "refractive index": {"bar": "missed, with an error in a change of 11%, against a bar of 3.5% and 22% for predicting no change", "least_change_taken_as_resolved": "13%"}, "mean bond length": {"bar": "missed, with an error in a change of 2.7% among films, against a bar of 2% and 22% for predicting no change", "least_change_taken_as_resolved": "4%"}, "mean coordination number": {"bar": "missed, with an error in a change of 13% (15% among films), against a bar of 10% and 69% for predicting no change", "least_change_taken_as_resolved": "17%"}}, "failed": {"Tauc gap, between like materials": "an error in a change of 29%, against a bar of 9% and 24% for predicting no change"}}, "atoms_in_the_cell": {"Ge": 26, "Te": 74}, "density_g_per_cm3": 5.443, "youngs_modulus_gpa": 19.996, "mean_coordination": 2.6, "mean_bond_length_angstrom": 2.694, "formation_energy_ev_per_atom": 0.073, "bulk_modulus_gpa": 16.779, "shear_modulus_gpa": 7.683, "failures": [], "structure_from_the_learned_potential": {"cubic_cell_side_angstrom": 15.104, "positions_angstrom": {"Ge": [[11.343, 6.113, 14.712], [13.43, 12.676, 5.862], [2.814, 14.343, 2.026], [2.793, 11.453, 0.416], [0.096, 5.936, 4.133], [4.148, 8.319, 11.785], [0.833, 9.308, 11.841], [4.951, 1.596, 15.092], [13.387, 6.14, 7.026], [9.605, 2.05, 6.7], [13.84, 8.089, 1.536], [8.151, 4.871, 8.842], [10.211, 13.743, 0.457], [0.666, 14.658, 11.405], [4.026, 5.664, 15.03], [12.163, 8.727, 4.787], [11.873, 10.321, 14.648], [7.939, 7.991, 10.764], [10.109, 11.152, 2.74], [15.033, 9.331, 8.188], [13.884, 2.341, 13.13], [10.48, 2.407, 14.9], [4.141, 14.532, 9.609], [13.524, 3.59, 1.556], [2.136, 1.541, 11.504], [9.068, 11.699, 11.641]], "Te": [[13.549, 0.851, 10.962], [14.099, 5.762, 0.002], [7.475, 9.4, 8.635], [6.394, 13.232, 9.268], [8.578, 9.385, 12.885], [12.196, 12.498, 1.583], [1.262, 3.398, 13.141], [2.424, 8.185, 9.835], [2.021, 2.828, 9.221], [10.959, 4.067, 1.862], [8.468, 11.8, 0.306], [7.991, 3.207, 14.333], [9.717, 4.641, 6.748], [7.255, 13.479, 12.156], [11.536, 12.394, 12.246], [12.959, 13.66, 8.228], [1.875, 13.108, 9.624], [2.378, 1.323, 0.601], [2.653, 7.536, 13.821], [13.701, 1.238, 0.403], [4.518, 0.594, 11.915], [11.646, 3.704, 12.835], [12.466, 8.549, 7.523], [11.638, 1.374, 5.219], [2.646, 11.757, 12.884], [7.417, 2.519, 9.725], [14.339, 14.51, 4.166], [3.583, 14.822, 4.523], [7.38, 1.15, 5.733], [11.584, 8.168, 12.459], [3.112, 9.122, 1.593], [8.175, 5.928, 14.689], [0.899, 12.583, 1.843], [4.57, 3.762, 13.395], [9.756, 6.199, 10.461], [9.281, 0.423, 2.087], [6.501, 5.579, 5.313], [9.853, 1.392, 9.247], [3.249, 8.904, 5.832], [6.121, 6.175, 1.577], [12.458, 5.828, 4.627], [0.383, 11.112, 6.122], [3.958, 1.386, 7.832], [8.742, 13.84, 6.029], [8.638, 7.257, 4.639], [7.028, 9.429, 3.839], [14.371, 10.921, 10.266], [5.991, 2.839, 2.207], [13.144, 1.256, 7.531], [1.211, 0.34, 5.934], [3.945, 10.632, 7.892], [8.244, 13.194, 3.334], [14.709, 9.258, 3.92], [6.963, 9.047, 1.125], [11.2, 11.418, 5.415], [0.812, 5.843, 6.76], [13.918, 7.516, 10.924], [11.175, 8.299, 1.546], [0.108, 13.378, 13.538], [3.606, 5.787, 3.754], [3.916, 10.746, 3.796], [10.834, 14.873, 13.336], [4.849, 12.921, 1.2], [14.47, 4.764, 10.534], [5.931, 6.459, 11.368], [12.358, 4.436, 8.711], [5.961, 6.092, 8.02], [5.252, 10.567, 12.403], [9.526, 11.165, 9.133], [14.544, 9.808, 14.75], [15.021, 3.204, 3.605], [5.69, 12.315, 6.522], [2.1, 5.05, 1.527], [3.997, 2.838, 4.148]]}}, "structure_relaxed_by_dft": {"cubic_cell_side_angstrom": 15.12, "positions_angstrom": {"Ge": [[11.347, 6.055, 14.917], [13.568, 12.603, 5.885], [2.957, 14.031, 2.159], [2.782, 11.249, 0.425], [0.128, 5.996, 4.208], [4.173, 8.236, 11.857], [0.792, 9.224, 11.772], [5.195, 1.566, 0.078], [13.334, 6.121, 7.096], [9.595, 1.96, 6.687], [13.913, 8.223, 1.557], [8.231, 4.896, 8.837], [10.276, 13.863, 0.442], [0.569, 14.64, 11.37], [3.92, 5.577, 15.001], [12.306, 8.742, 4.874], [11.782, 10.397, 14.644], [7.938, 7.937, 10.705], [10.268, 11.256, 2.661], [15.03, 9.276, 8.343], [13.813, 2.225, 13.165], [10.361, 2.479, 15.046], [3.977, 14.585, 9.509], [13.497, 3.611, 1.612], [2.022, 1.512, 11.438], [9.115, 11.832, 11.401]], "Te": [[13.463, 0.843, 10.914], [14.111, 5.788, 0.11], [7.532, 9.267, 8.5], [6.218, 13.255, 9.124], [8.57, 9.52, 12.73], [12.294, 12.769, 1.643], [1.188, 3.179, 13.267], [2.557, 8.282, 9.806], [1.874, 2.872, 9.177], [10.922, 4.207, 1.91], [8.698, 11.791, 0.216], [8.031, 3.605, 14.401], [9.811, 4.552, 6.769], [7.293, 13.64, 11.773], [11.515, 12.58, 12.2], [12.749, 13.666, 8.164], [1.71, 13.123, 9.519], [2.643, 1.027, 0.739], [2.461, 7.37, 13.691], [13.634, 1.234, 0.493], [4.371, 0.512, 11.881], [11.658, 3.741, 12.928], [12.455, 8.597, 7.586], [11.546, 1.208, 5.123], [2.674, 11.787, 12.962], [7.456, 2.549, 9.758], [14.404, 14.432, 4.145], [3.598, 14.739, 4.655], [7.292, 1.127, 5.787], [11.331, 8.58, 12.478], [2.966, 8.829, 1.504], [8.274, 6.313, 0.015], [0.934, 12.417, 1.874], [4.565, 3.616, 13.432], [9.867, 6.238, 10.427], [9.178, 0.515, 1.986], [6.708, 5.865, 5.248], [9.796, 1.257, 9.22], [3.16, 8.712, 5.973], [5.954, 6.402, 1.639], [12.446, 5.829, 4.668], [0.497, 11.037, 6.241], [3.93, 1.532, 7.834], [8.573, 13.796, 6.041], [8.985, 7.419, 4.715], [7.563, 9.673, 3.913], [14.422, 11.026, 10.295], [6.285, 3.247, 2.053], [13.161, 1.182, 7.398], [1.214, 0.339, 5.935], [4.054, 10.644, 7.793], [8.312, 13.217, 3.309], [14.791, 9.282, 3.932], [7.011, 9.233, 1.242], [11.312, 11.36, 5.327], [0.763, 5.878, 6.849], [13.836, 7.545, 10.958], [11.234, 8.416, 1.613], [0.102, 13.39, 13.536], [3.188, 5.706, 3.712], [3.961, 10.348, 3.786], [10.665, 15.017, 13.295], [4.927, 12.47, 1.425], [14.54, 4.847, 10.57], [5.996, 6.39, 11.487], [12.387, 4.383, 8.812], [6.046, 6.157, 7.941], [5.282, 10.416, 12.623], [9.573, 11.098, 8.967], [14.492, 9.819, 14.677], [14.969, 3.247, 3.696], [5.184, 12.47, 6.079], [2.102, 4.529, 1.474], [4.535, 3.322, 4.336]]}}, "run_times": ["melt and quench on a learned NEP in LAMMPS, and an anneal on PET-MAD-S 1.6, 6 runs (100 atoms): 687 to 747 s each on 4 vCPUs (Intel Xeon).", "r²SCAN+rVV10 relaxation in VASP, 6 runs (100 atoms): 856 to 2,336 s each on 16 vCPUs (AMD EPYC).", "r²SCAN response to a field in VASP, with no result, 2 runs: 4,970 to 10,559 s each on 16 vCPUs (AMD EPYC, Intel Xeon).", "r²SCAN+rVV10 elastic constants in VASP, 6 runs (100 atoms): 956 to 3,250 s each on 16 vCPUs (AMD EPYC, Intel Xeon).", "HSE06 levels in VASP, 4 runs (100 atoms): 178 to 322 s each on 16 vCPUs (AMD EPYC, Intel Xeon).", "r²SCAN optical spectrum in VASP, 4 runs (100 atoms): 440 to 821 s each on 16 vCPUs (AMD EPYC, Intel Xeon).", "r²SCAN response to a field in VASP, 2 runs (100 atoms): 4,658 to 4,805 s each on 16 vCPUs (AMD EPYC).", "r²SCAN+rVV10 force constants in VASP, 2 runs (100 atoms): 601 to 838 s each on 16 vCPUs (AMD EPYC, Intel Xeon)."]}